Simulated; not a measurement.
{"material": "amorphous SiO₂/largely crystalline HfO₂ with an oxide layer of 50% Sm and 50% Ti", "family": "dipole layers between amorphous silica and largely crystalline hafnia", "design": {"dopant": "Ti", "codopant": "Sm", "share": 50}, "added_cations_1e14_per_cm2": {"Sm": 3.63, "Ti": 3.63}, "method": "Learned potentials made this structure. NEP89 quenched the two films, and PET-MAD relaxed them, and then, with every mass set to 25 u, melted the middle of the stack at 5000 K, held it at 3200 K for 4.5 ps, cooled it to 1400 K in 9 ps and then to 100 K, and relaxed it. r²SCAN in our DFT code at 500 eV (PAW, Γ point, dipole correction) then relaxed it for up to 12 steps, towards 0.12 eV/Å. Atoms tagged 0 stayed where the potentials put them, and those tagged 2 moved as one body. The undoped stacks' and crystalline oxides' values were calculated beforehand in our DFT code, with the same PAW files. A threshold shift is the vacuum step of a blank, which is the same stack with a layer of HfO₂, less this stack's. The learned potential is poor for open 4f shells, so it melted Y in place of Sm, and only the DFT relaxation tells the two apart. There Sm is trivalent, with its 4f electrons held in the core, so their levels are left out of the gap.", "check_against_measurements": "This method missed its check: for six elements, differences between mean shifts were 0.32 V off, where 0.25 was allowed and predicting no change gives 0.44. That supports a large change's direction, and not its size. The other quantities are unchecked. No measured shift was compared for Sm. Measured with Ti alone, in other stacks: about +0.25 V for 1 nm of its oxide (Maeng et al., Applied Physics Letters 96, 082905, 2010).", "limits": "There is no silicon channel, gate metal or fixed charge, and the layer was put at the interface by hand. The potentials have no explicit long-range electrostatics. PET-MAD's energies favour large dipoles more than r²SCAN's do, so it probably exaggerates differences between layers. The slab's free faces can set its gap. The melt's height is fixed by an assumed volume for each oxide, which the added thickness mostly repeats.", "note": "This is one small glass. Its step scatters from glass to glass by 0.6 to 1.2 V, depending on the layer, so only the mean of many is a prediction. A state's shares are as our DFT code divides it among the atoms, and another division would give other shares.", "caution": "Some of these results are doubtful; see the notes after them.", "zero_of_the_shifts": "The blank only adds HfO₂ to HfO₂, which should shift nothing, yet its vacuum step lies 0.26 ± 0.05 V from that of the stack with no layer, for an unknown cause. So the zero of these shifts is unsure by about that much, and those from the blank were mostly more negative than the measured ones. This layer's mean shift is negative from the blank and positive from the stack with no layer, so the calculation doesn't show which way it moves a threshold.", "threshold_shift_of_all_cells_V": {"mean": -0.202, "standard_error": 0.065, "cells": 126, "mean_from_the_stack_with_no_layer": 0.062}, "r2SCAN": {"vacuum_step_hafnia_less_silica_eV": -2.726, "slab_gap_eV": 2.423, "highest_filled_state_shares": {"O": 0.95, "Si": 0.03, "Hf": 0.0, "Ti": 0.0, "Sm": 0.01}, "lowest_empty_state_shares": {"O": 0.19, "Si": 0.0, "Hf": 0.03, "Ti": 0.77, "Sm": 0.0}, "threshold_shift_V": 1.992, "largest_force_left_eV_per_angstrom": 0.117, "dopants": {"Sm": {"effective_coordination_number": 4.84, "oxygen_bond_angstrom": 2.284, "share_of_its_oxygens_on_Si": 0.53, "share_of_its_oxygens_on_Hf": 0.53}, "Ti": {"effective_coordination_number": 4.36, "oxygen_bond_angstrom": 1.887, "share_of_its_oxygens_on_Si": 0.38, "share_of_its_oxygens_on_Hf": 0.56}}, "Si_O_Si_bridges": 39, "oxygens_on_one_Si": 18, "O_O_bonds": 0}, "structure_from_the_learned_potentials": {"cell_angstrom": [10.5, 10.5, 29.0], "elements": "O O Si O O O O O O O Si O O O Si Si O O Si Si O O Si Si O O Si O Si Si O Si Si Si Si Si O Si Si O Si O Si O O O O O Si O O O O O O Si O O O O O O O Si O O Si O O O O O O Hf Hf Hf O O O Hf O O O O O Hf O O O Hf Hf Hf O O O Hf O O O O O Hf O O O O O O O Hf O O O O Hf O Hf O O Hf Hf O O O Hf O O O O O Hf O Hf Hf Hf Hf O Hf O O O Hf O Hf Ti O Ti O Sm O O Sm O O Ti O O O O O O O Ti O Sm Sm", "tags": "1010001011010010111101101000001110001111111110101111000010000010000101112211222121112211111212222121121221212212111112122111222222211112111222211111111111111111111111", "positions_angstrom": [[8.442, 8.874, 9.947], [10.096, 2.97, 6.004], [10.049, 1.731, 12.052], [10.276, 7.886, 8.127], [8.275, 9.634, 7.484], [0.673, 5.413, 7.246], [8.086, 4.608, 10.387], [6.567, 9.819, 5.339], [1.169, 6.358, 9.665], [1.363, 8.857, 13.942], [7.968, 6.648, 6.353], [4.826, 6.0, 13.23], [10.433, 0.871, 7.549], [6.603, 4.826, 8.345], [4.83, 6.663, 11.755], [10.237, 1.318, 5.994], [3.656, 3.501, 15.848], [9.074, 1.564, 13.372], [8.661, 7.593, 15.465], [2.056, 5.538, 10.733], [8.426, 7.992, 5.497], [3.398, 2.085, 11.137], [7.575, 0.744, 13.213], [3.906, 7.888, 7.903], [1.032, 5.364, 11.946], [9.047, 0.356, 5.37], [1.273, 0.52, 8.38], [5.052, 3.951, 6.524], [8.095, 9.594, 5.871], [8.754, 8.41, 8.436], [5.674, 3.488, 10.474], [4.654, 9.327, 10.683], [3.079, 2.717, 9.641], [2.573, 0.771, 5.84], [4.541, 2.48, 6.974], [5.128, 10.182, 6.004], [10.097, 8.364, 11.893], [0.869, 9.278, 15.438], [8.983, 9.397, 11.366], [7.854, 9.823, 12.43], [6.521, 4.775, 9.975], [5.298, 8.218, 11.709], [2.707, 2.368, 12.598], [2.682, 4.254, 9.928], [3.285, 6.504, 11.217], [2.347, 10.496, 7.276], [6.76, 1.694, 12.189], [4.578, 6.407, 7.754], [8.872, 3.317, 9.798], [9.872, 2.928, 11.021], [5.87, 6.033, 10.689], [7.83, 2.064, 9.596], [7.896, 7.128, 7.922], [5.435, 1.147, 6.686], [3.135, 2.264, 6.178], [9.962, 4.317, 6.966], [9.808, 8.765, 15.508], [4.354, 2.448, 8.581], [2.32, 7.533, 7.664], [6.473, 6.124, 5.996], [8.878, 5.3, 6.243], [1.109, 0.936, 5.159], [4.146, 8.511, 9.364], [0.96, 6.769, 8.14], [9.624, 3.639, 8.413], [4.681, 8.892, 6.89], [5.628, 5.337, 7.147], [1.816, 1.962, 8.99], [3.78, 10.468, 5.08], [9.838, 0.324, 11.248], [2.942, 3.859, 13.075], [1.164, 9.982, 9.567], [5.787, 5.624, 21.909], [7.042, 2.122, 23.49], [8.779, 3.798, 18.469], [0.948, 1.979, 19.722], [8.51, 5.626, 22.096], [5.788, 2.123, 21.908], [5.75, 0.373, 23.865], [0.397, 4.962, 16.156], [5.748, 7.379, 23.865], [9.545, 6.251, 14.982], [6.799, 9.675, 17.883], [9.983, 5.586, 18.155], [0.495, 3.875, 23.857], [9.626, 7.374, 22.383], [3.667, 0.464, 16.377], [9.962, 7.204, 20.3], [9.903, 3.813, 20.159], [8.428, 0.294, 18.577], [3.096, 7.339, 17.495], [7.044, 9.121, 23.49], [4.162, 9.071, 18.157], [3.262, 2.125, 22.105], [5.79, 9.119, 21.907], [9.624, 3.874, 22.382], [0.496, 0.374, 23.858], [4.446, 5.86, 18.306], [8.512, 9.123, 22.097], [1.813, 7.416, 19.342], [1.034, 3.05, 15.691], [4.374, 7.377, 22.395], [1.868, 5.42, 17.571], [8.191, 7.372, 23.913], [2.936, 3.874, 23.917], [6.991, 7.564, 19.791], [5.748, 3.877, 23.866], [7.464, 5.211, 18.956], [8.189, 3.874, 23.909], [1.787, 9.123, 23.49], [9.549, 9.024, 18.541], [0.494, 7.374, 23.858], [4.578, 7.47, 20.354], [8.665, 0.739, 16.545], [5.698, 5.84, 19.817], [10.104, 1.94, 18.203], [5.899, 1.932, 19.864], [0.538, 5.618, 21.901], [1.914, 0.09, 19.509], [1.788, 5.622, 23.489], [7.043, 5.624, 23.49], [1.954, 3.842, 19.817], [9.928, 0.422, 20.245], [4.966, 3.863, 20.152], [9.625, 0.375, 22.384], [3.26, 9.127, 22.105], [2.936, 0.375, 23.92], [3.26, 5.626, 22.103], [0.535, 2.122, 21.903], [8.191, 0.373, 23.912], [4.376, 0.375, 22.396], [4.509, 0.36, 20.19], [8.587, 7.13, 18.74], [0.631, 9.049, 19.813], [5.684, 9.156, 19.666], [4.376, 3.877, 22.393], [7.072, 0.224, 20.119], [3.564, 5.177, 14.534], [4.75, 1.909, 18.246], [0.537, 9.12, 21.903], [8.508, 2.123, 22.096], [1.789, 2.124, 23.489], [2.934, 7.374, 23.918], [0.902, 5.585, 19.677], [2.685, 1.859, 15.606], [3.126, 1.458, 13.904], [10.04, 1.791, 16.29], [3.451, 9.919, 11.531], [6.101, 9.496, 15.778], [1.692, 8.546, 16.646], [1.625, 5.691, 14.758], [1.447, 9.815, 11.684], [0.871, 0.455, 15.695], [3.913, 6.742, 15.829], [3.481, 0.52, 18.239], [7.366, 8.15, 14.726], [9.244, 3.633, 16.489], [1.149, 1.689, 12.418], [5.643, 0.037, 10.203], [2.241, 1.959, 17.978], [6.759, 0.53, 14.551], [7.515, 2.295, 18.73], [6.257, 1.752, 10.47], [8.081, 7.183, 16.906], [0.384, 6.835, 13.262], [3.531, 3.848, 18.148]]}, "structure_after_r2SCAN": {"cell_angstrom": [10.5, 10.5, 29.0], "elements": "O O Si O O O O O O O Si O O O Si Si O O Si Si O O Si Si O O Si O Si Si O Si Si Si Si Si O Si Si O Si O Si O O O O O Si O O O O O O Si O O O O O O O Si O O Si O O O O O O Hf Hf Hf O O O Hf O O O O O Hf O O O Hf Hf Hf O O O Hf O O O O O Hf O O O O O O O Hf O O O O Hf O Hf O O Hf Hf O O O Hf O O O O O Hf O Hf Hf Hf Hf O Hf O O O Hf O Hf Ti O Ti O Sm O O Sm O O Ti O O O O O O O Ti O Sm Sm", "tags": "1010001011010010111101101000001110001111111110101111000010000010000101112211222121112211111212222121121221212212111112122111222222211112111222211111111111111111111111", "positions_angstrom": [[8.489, 8.818, 9.969], [10.096, 2.97, 6.004], [10.098, 1.636, 12.064], [10.276, 7.886, 8.127], [8.275, 9.634, 7.484], [0.673, 5.413, 7.246], [8.094, 4.545, 10.381], [6.567, 9.819, 5.339], [1.192, 6.348, 9.674], [1.776, 8.506, 13.917], [7.968, 6.648, 6.353], [4.968, 5.872, 13.134], [10.433, 0.871, 7.549], [6.603, 4.826, 8.345], [4.858, 6.594, 11.697], [10.237, 1.318, 5.994], [4.019, 3.124, 15.678], [9.183, 1.412, 13.431], [8.995, 7.128, 15.387], [2.124, 5.465, 10.652], [8.426, 7.992, 5.497], [3.367, 2.019, 11.041], [7.674, 0.592, 13.265], [3.906, 7.888, 7.903], [1.146, 5.048, 11.839], [9.047, 0.356, 5.37], [1.273, 0.52, 8.38], [5.052, 3.951, 6.524], [8.095, 9.594, 5.871], [8.754, 8.41, 8.436], [5.751, 3.361, 10.49], [4.79, 9.274, 10.658], [3.078, 2.698, 9.578], [2.573, 0.771, 5.84], [4.541, 2.48, 6.974], [5.128, 10.182, 6.004], [10.19, 8.261, 11.916], [1.247, 8.87, 15.405], [9.072, 9.288, 11.388], [7.944, 9.692, 12.459], [6.529, 4.677, 9.952], [5.38, 8.127, 11.68], [2.776, 2.233, 12.533], [2.827, 4.275, 9.806], [3.262, 6.493, 11.272], [2.347, 10.496, 7.276], [6.877, 1.579, 12.257], [4.578, 6.407, 7.754], [8.914, 3.267, 9.805], [9.873, 2.852, 11.06], [5.811, 5.935, 10.592], [7.91, 1.988, 9.6], [7.896, 7.128, 7.922], [5.435, 1.147, 6.686], [3.135, 2.264, 6.178], [9.962, 4.317, 6.966], [10.231, 8.216, 15.436], [4.354, 2.448, 8.581], [2.32, 7.533, 7.664], [6.473, 6.124, 5.996], [8.878, 5.3, 6.243], [1.109, 0.936, 5.159], [4.166, 8.481, 9.378], [0.96, 6.769, 8.14], [9.624, 3.639, 8.413], [4.681, 8.892, 6.89], [5.628, 5.337, 7.147], [1.779, 1.99, 8.955], [3.78, 10.468, 5.08], [9.901, 0.232, 11.272], [3.155, 3.676, 13.047], [1.216, 9.979, 9.566], [6.251, 5.122, 21.752], [7.506, 1.62, 23.334], [9.17, 3.309, 18.322], [1.342, 1.498, 19.531], [8.974, 5.124, 21.939], [6.252, 1.62, 21.752], [6.214, -0.129, 23.709], [0.749, 4.548, 16.04], [6.212, 6.876, 23.708], [9.826, 5.747, 14.951], [7.199, 9.195, 17.763], [10.368, 5.117, 17.996], [0.959, 3.372, 23.7], [10.09, 6.872, 22.227], [3.969, 0.033, 16.172], [10.384, 6.713, 20.146], [10.314, 3.336, 20.006], [8.832, -0.194, 18.428], [3.492, 6.927, 17.43], [7.508, 8.618, 23.334], [4.587, 8.632, 17.994], [3.726, 1.623, 21.948], [6.254, 8.617, 21.75], [10.089, 3.372, 22.226], [0.96, -0.129, 23.701], [4.906, 5.455, 18.147], [8.976, 8.621, 21.94], [2.246, 6.936, 19.275], [1.39, 2.652, 15.58], [4.838, 6.875, 22.238], [2.26, 5.009, 17.465], [8.656, 6.87, 23.757], [3.401, 3.372, 23.76], [7.42, 7.088, 19.681], [6.213, 3.374, 23.709], [7.885, 4.744, 18.821], [8.653, 3.372, 23.752], [2.251, 8.621, 23.334], [9.95, 8.534, 18.394], [0.959, 6.872, 23.701], [5.005, 6.995, 20.203], [9.021, 0.264, 16.406], [6.14, 5.371, 19.667], [10.481, 1.482, 18.033], [6.302, 1.427, 19.704], [1.002, 5.116, 21.744], [2.318, -0.389, 19.317], [2.252, 5.12, 23.332], [7.508, 5.122, 23.334], [2.346, 3.356, 19.672], [10.36, -0.068, 20.087], [5.42, 3.373, 19.992], [10.089, -0.127, 22.228], [3.724, 8.624, 21.948], [3.4, -0.127, 23.763], [3.725, 5.124, 21.946], [0.999, 1.62, 21.746], [8.655, -0.129, 23.755], [4.84, -0.127, 22.239], [4.942, -0.135, 20.074], [8.985, 6.654, 18.602], [1.052, 8.571, 19.64], [6.112, 8.684, 19.522], [4.84, 3.374, 22.237], [7.509, -0.259, 19.987], [3.872, 4.911, 14.457], [5.168, 1.369, 18.068], [1.001, 8.617, 21.746], [8.972, 1.621, 21.94], [2.253, 1.622, 23.332], [3.398, 6.872, 23.761], [1.308, 5.102, 19.521], [3.012, 1.522, 15.472], [3.262, 1.208, 13.726], [10.332, 1.366, 16.09], [3.669, 9.949, 11.544], [6.314, 8.954, 15.633], [2.059, 8.209, 16.671], [1.955, 5.425, 14.73], [1.61, 9.707, 11.695], [1.173, 0.037, 15.597], [4.319, 6.476, 15.743], [3.854, 0.042, 18.006], [7.795, 7.718, 14.535], [9.582, 3.179, 16.345], [1.191, 1.647, 12.452], [5.82, -0.07, 10.15], [2.619, 1.499, 17.8], [6.906, 0.272, 14.614], [7.912, 1.815, 18.595], [6.383, 1.642, 10.518], [8.339, 6.776, 16.808], [0.583, 6.603, 13.194], [3.974, 3.398, 17.999]]}, "notes_on_the_results": {"known_limit": "Where our DFT code holds a lanthanide's 4f shell in the core, it uses pslibrary's PAW files with an added f projector. That projector was set by agreement with VASP, so a repeat in VASP isn't wholly independent. "}, "run_times": ["melt and quench of 2 cells with the learned potential PET-MAD, 64 runs (166 atoms): 2,433 to 7,972 s each on 4 vCPUs (AMD EPYC, Intel Xeon).", "r²SCAN relaxation in our DFT code, 128 runs (166 atoms): 126 to 1,040 s each on 16 vCPUs (AMD EPYC, Intel Xeon).", "HSE06 single point in our DFT code, 4 runs (166 atoms): 474 to 921 s each on 16 vCPUs (AMD EPYC)."]}